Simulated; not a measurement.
{"formula": "CaYRhGa", "space_group": "Amm2", "property": "electric field gradients and quadrupole couplings", "method": {"name": "r²SCAN", "program": "dft", "known_error": "In our tests on 74 crystals, 83 quadrupole couplings of various elements lay typically 10% from the measured ones, and within 25% four times in five, though small ones can be far off."}, "notes": ["The gradients are for atoms at rest. Vzz is the tensor's principal value of largest size. A coupling is the size of eQVzz/h, for the isotope's tabulated quadrupole moment Q (Stone, IAEA, INDC(NDS)-0833, 2021)."], "caution": "Some of these results are doubtful; see the notes after them.", "structure": {"cell": {"a": 4.03, "b": 4.103, "c": 11.253}, "sites": [["Ca", "2a", 0, 0, 0], ["Y", "2b", 0.5, 0, 0.2878], ["Rh", "2a", 0, 0, 0.7243], ["Ga", "2b", 0.5, 0, 0.5878]], "relaxed_in": "r²SCAN", "starting_structure": "a calculated one from the Alexandria database"}, "values": {"sites": {"Ca": {"Vzz_1e21_V_per_m2": -1.3, "asymmetry": 0.8, "isotope": "43Ca", "quadrupole_coupling_size_MHz": 1.29, "highest_NQR_line_MHz": 0.257}, "Y": {"Vzz_1e21_V_per_m2": -5.66, "asymmetry": 0.32}, "Rh": {"Vzz_1e21_V_per_m2": 7.11, "asymmetry": 0.31}, "Ga": {"Vzz_1e21_V_per_m2": 6.48, "asymmetry": 0.51, "Vzz_axis": "along b", "isotope": "69Ga", "quadrupole_coupling_size_MHz": 26.8, "highest_NQR_line_MHz": 14.0}}}, "ground_state": {"method": "r²SCAN", "program": "dft", "energy_above_hull_meV_per_atom": 81, "magnetic_order": "none"}, "notes_on_the_results": {"notes": ["By Löwdin's projections, Ga's p orbital along the axis of Vzz holds 0.79 electrons, and the two across it 0.86 each on average. These counts move charge from anions to cations, so they compare only between sites with like neighbours, and to about 0.03 electron. In our tests an imbalance of under 0.2 electron followed the gradient poorly.", "At Ca, Y and Rh, a coarser mesh of k-points may change the gradient by up to a quarter, or by 0.04 × 10²¹ V/m² where it is small.", "Where the asymmetry is near 1, Vzz's sign and axis say little."]}, "run_times": {"this_property": ["r²SCAN single point with electric field gradients, 2 runs (4 atoms): 15 s (4,000 k-points) and 43 s (10,800 k-points) on 16 vCPUs (AMD EPYC).", "r²SCAN single point (4 atoms, 2,304 k-points): 61 s on 4 vCPUs (AMD EPYC).", "Together these used 20 vCPU-minutes."]}}